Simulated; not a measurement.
{"formula": "C13H9CoN5O5", "space_group": "C2/c", "property": "band gap and magnetic moments under pressure", "method": {"name": "r²SCAN+rVV10, from cells of slightly less and more volume with the shape and atoms relaxed, at 0 K", "program": "dft", "known_error": "In our tests of r²SCAN on nine mostly stiff crystals without moments, the gap's dE/d ln V was on average 1.0 eV from the measured one and its dE/dP 7 meV per GPa, though a soft crystal's error per GPa can be many times that, and those tests say nothing of a magnet's slopes."}, "notes": ["The remaining notes are on the crystal's structure and ground state.", "Without a U, the gap in r²SCAN+rVV10 of a compound with moments on an open d shell can be several times too narrow.", "r²SCAN+rVV10 can choose the wrong magnetic order, or give one to a crystal that really has none."], "caution": "Some of these results are doubtful; see the notes after them.", "values": {"gap_slope_with_pressure_meV_per_GPa": -29.3, "gap_slope_with_log_volume_eV": 0.73, "least_direct_gap_slope_with_log_volume_eV": 0.74, "log_moment_slope_with_log_volume": -0.02, "hydrostatic_bulk_modulus_GPa": 25.1}, "structure": {"cell": {"a": 12.347, "b": 13.637, "c": 7.371, "beta": 94.43}, "sites": [["Co", "4a", 0, 0, 0], ["C", "4e", 0, 0.1752, 0.25], ["C", "4e", 0, 0.2853, 0.25], ["C", "4e", 0, 0.4888, 0.25], ["C", "8f", 0.0812, 0.3355, 0.1676], ["C", "8f", 0.0839, 0.4374, 0.1768], ["C", "8f", 0.1785, 0.409, 0.5934], ["C", "8f", 0.2204, 0.1096, 0.4587], ["C", "8f", 0.2299, 0.0473, 0.9241], ["O", "4e", 0, 0.9176, 0.25], ["O", "8f", 0.0375, 0.1337, 0.1159], ["O", "8f", 0.0873, 0.2214, 0.7464], ["N", "4e", 0, 0.822, 0.25], ["N", "8f", 0.1638, 0.023, 0.4686], ["N", "8f", 0.1723, 0.4903, 0.1146], ["H", "4e", 0, 0.568, 0.25], ["H", "8f", 0.1123, 0.3602, 0.6145], ["H", "8f", 0.1417, 0.294, 0.1018], ["H", "8f", 0.1847, 0.1786, 0.4928], ["H", "8f", 0.2078, 0.1234, 0.9092]], "relaxed_in": "r²SCAN+rVV10", "starting_structure": "a measured one from the Crystallography Open Database"}, "ground_state": {"method": "r²SCAN+rVV10", "program": "dft", "energy_above_hull_meV_per_atom": 321, "band_gap_eV": 1.68, "magnetic_order": "ferromagnetic", "kind_of_order_is_decided_in_this_method": false}, "notes_on_the_results": {"notes": ["With 2% less and more volume (steps of 0.02 in ln V), and the shape and atoms relaxed, in the same magnetic order, the pressure changes by +0.54 and −0.46 GPa, which is a bulk modulus of 25.1 GPa. Each 1% of volume changes a by 0.31%, b by 0.16% and c by 0.46%, and the angles too.", "The r²SCAN+rVV10 gap changes by −14 meV when squeezed and by +15 meV when stretched, so dE/d ln V is 0.73 eV and dE/dP is −29.3 meV per GPa.", "The gap stays direct, so the least direct gap has nearly the same slope.", "The integral of the spin density's size, which is 0.09 μB per atom, changes by +0.04% when squeezed and by −0.05% when stretched, so d ln m/d ln V is −0.02. The net moment doesn't change.", "A slope of under 1 eV in the volume is within the method's error, so even its sign is unsure.", "The remaining notes are on the crystal's structure and ground state.", "The magnetic order is undecided, since the lowest states are too close to rank with confidence."]}, "run_times": {"this_property": ["r²SCAN+rVV10 relaxation in a fixed cell, 9 runs (66 atoms, 64 k-points, spin-polarised): from 2.3 min (4 steps) to 5.2 min (8 steps) on 16 vCPUs (Intel Xeon), summing to 31 min.", "r²SCAN+rVV10 single point with band energies, 3 runs (66 atoms, 64 k-points, spin-polarised): from 63 s (bands at 36 k-points) to 88 s (bands at 41 k-points) on 16 vCPUs (Intel Xeon), summing to 3.8 min.", "Together these used 9.2 vCPU-hours."]}}